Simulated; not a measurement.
{"formula": "GaTeSe2", "space_group": "P1", "property": "Bader charges", "method": {"name": "r²SCAN+rVV10, with Bader's analysis of the density", "program": "our DFT code", "known_error": "In our tests on over 100 crystals, our DFT code's and VASP's mean charges of an element differed by 0.01 e in the median, and by about 0.3 e at most, in perchlorates, where our DFT code's match a calculation with all the electrons."}, "notes": ["Sites are numbered by element in the order of the structure's list, and are given only where an element's atoms differ by 0.05 e or more.", "A Bader charge is not an oxidation state: in a salt it's usually smaller, and in an alloy it also counts how the atoms share the space.", "Our own script averages the atoms' charges, and gives any maximum of the density on a bond between two like atoms of a non-metal or metalloid to those atoms.", "The values leave out spin–orbit coupling.", "The remaining notes are on the crystal's structure and ground state.", "Without spin–orbit coupling, a narrow gap in r²SCAN+rVV10 of a compound of Sb, Te, Hg or Tl can be too wide as well as too narrow."], "caution": "The crystal's structure or ground state is in some doubt; see the notes after the results.", "structure": {"cell": {"a": 3.855, "b": 7.701, "c": 8.038, "alpha": 94.08, "beta": 78.79, "gamma": 79.92}, "sites": [["Ga", "1a", 0, 0, 0], ["Ga", "1a", 0.2667, 0.3454, 0.2683], ["Te", "1a", 0.0488, 0.2722, 0.8054], ["Te", "1a", 0.9521, 0.7776, 0.7528], ["Se", "1a", 0.362, 0.4738, 0.9991], ["Se", "1a", 0.41, 0.0185, 0.1947], ["Se", "1a", 0.668, 0.4418, 0.4308], ["Se", "1a", 0.7078, 0.0531, 0.6178]], "relaxed_in": "r²SCAN+rVV10", "starting_structure": "a calculated one from the Alexandria database"}, "values": {"mean_charges_e": {"Ga": 0.95, "Te": 0.22, "Se": -0.59}, "charges_of_unlike_sites_e": {"Ga1": 0.85, "Ga2": 1.05, "Te1": 0.44, "Te2": 0.0, "Se1": -0.57, "Se2": -0.69, "Se3": -0.74, "Se4": -0.34}, "mean_basin_volumes_Å3": {"Ga": 15.3, "Te": 31.7, "Se": 33.0}}, "ground_state": {"method": "r²SCAN+rVV10", "program": "our DFT code", "energy_above_hull_meV_per_atom": 104, "magnetic_order": "none"}, "notes_on_the_results": {"notes": ["The remaining notes are on the crystal's structure and ground state.", "The crystal's relaxation moved far from the starting structure."]}, "run_times": {"this_property": ["Our DFT code, r²SCAN+rVV10 single point with Bader charges (8 atoms, 176 k-points): 27 s on 16 vCPUs (Intel Xeon)."]}}